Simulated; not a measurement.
{"formula": "YAuO2", "space_group": "R-3m", "property": "band gap", "method": {"name": "HSE06, without phonons or spin–orbit coupling, but for the values that name the coupling", "program": "dft", "known_error": "In our tests on 150 semiconductors to which it gave 1 to 4 eV, HSE06 missed the measured gap by 0.3 eV on average, and was up to about 1 eV too narrow in ionic ones."}, "notes": ["The change that spin–orbit coupling makes to the gap is from HSE06 made self-consistent with it.", "In our tests on 16 gaps under 4 eV, HSE06 with the coupling was 0.2 eV narrower than measured on average, and it can be 1 eV narrower in an ionic crystal.", "Coordinates of k are in the reciprocal axes of the conventional cell."], "structure": {"cell": {"a": 3.556, "c": 18.08}, "sites": [["Y", "3a", 0, 0, 0], ["Au", "3b", 0, 0, 0.5], ["O", "6c", 0, 0, 0.3883]], "relaxed_in": "r²SCAN", "starting_structure": "a calculated one from the Alexandria database"}, "values": {"band_gap_eV": 3.61, "gap_type": "direct", "valence_top_at": "zone-boundary point k = (0.5, 0, 0.5)", "conduction_bottom_at": "zone-boundary point k = (0.5, 0, 0.5)", "least_direct_gap_eV": 3.61, "band_gap_with_spin_orbit_eV": 3.33, "least_direct_gap_with_spin_orbit_eV": 3.33}, "ground_state": {"method": "r²SCAN", "program": "dft", "energy_above_hull_meV_per_atom": 60, "band_gap_eV": 3.02, "band_gap_with_spin_orbit_eV": 2.72, "magnetic_order": "none"}, "run_times": {"this_property": ["HSE06 single point with band energies, 2 runs (4 atoms): 7 s (64 k-points, bands at 1 k-point) and 9 s (81 k-points, bands at 5 k-points) on 16 vCPUs (AMD EPYC).", "HSE06+SOC single point with band energies (4 atoms, 64 k-points, bands at 1 k-point): 14 s on 16 vCPUs (AMD EPYC).", "Together these used 8.0 vCPU-minutes."]}}